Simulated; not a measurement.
{"material": "amorphous SiO₂/largely crystalline HfO₂ with an oxide layer of 50% B and 50% Y", "family": "dipole layers between amorphous silica and largely crystalline hafnia", "design": {"dopant": "B", "codopant": "Y", "share": 50}, "added_cations_1e14_per_cm2": {"B": 3.63, "Y": 3.63}, "method": "Learned potentials made this structure. NEP89 quenched the two films, and PET-MAD relaxed them, and then, with every mass set to 25 u, melted the middle of the stack at 5000 K, held it at 3200 K for 4.5 ps, cooled it to 1400 K in 9 ps and then to 100 K, and relaxed it. r²SCAN at 500 eV (PAW, Γ point, dipole correction) then relaxed it for up to 12 steps, towards 0.12 eV/Å. Atoms tagged 0 stayed where the potentials put them, and those tagged 2 moved as one body. The undoped stacks' and crystalline oxides' values were calculated beforehand in the DFT code, with the same PAW files. A threshold shift is the vacuum step of a blank, which is the same stack with a layer of HfO₂, less this stack's.", "check_against_measurements": "This method missed its check: for six elements, differences between mean shifts were 0.32 V off, where 0.25 was allowed and predicting no change gives 0.44. That supports a large change's direction, and not its size. The other quantities are unchecked. No measured shift was compared for B. Measured with Y alone, in other stacks: −0.14 V for 0.1 nm of its oxide, and −0.22 V for 0.7 nm (Zheng et al., IEEE Transactions on Electron Devices, 2022).", "limits": "There is no silicon channel, gate metal or fixed charge, and the layer was put at the interface by hand. The potentials have no explicit long-range electrostatics. PET-MAD's energies favour large dipoles more than r²SCAN's do, so it probably exaggerates differences between layers. The slab's free faces can set its gap. The melt's height is fixed by an assumed volume for each oxide, which the added thickness mostly repeats.", "note": "This is one small glass. Its step scatters from glass to glass by 0.6 to 1.2 V, depending on the layer, so only the mean of many is a prediction. A state's shares are as the DFT code divides it among the atoms, and another division would give other shares.", "zero_of_the_shifts": "The blank only adds HfO₂ to HfO₂, which should shift nothing, yet its vacuum step lies 0.26 ± 0.05 V from that of the stack with no layer, for an unknown cause. So the zero of these shifts is unsure by about that much, and those from the blank were mostly more negative than the measured ones. This layer's mean shift is negative from the blank and positive from the stack with no layer, so the calculation doesn't show which way it moves a threshold.", "threshold_shift_of_all_cells_V": {"mean": -0.194, "standard_error": 0.08, "cells": 128, "mean_from_the_stack_with_no_layer": 0.071}, "r2SCAN": {"vacuum_step_hafnia_less_silica_eV": -1.623, "slab_gap_eV": 4.311, "highest_filled_state_shares": {"O": 0.94, "Si": 0.0, "Hf": 0.05, "B": 0.0, "Y": 0.01}, "lowest_empty_state_shares": {"O": 0.41, "Si": 0.0, "Hf": 0.58, "B": 0.0, "Y": 0.01}, "threshold_shift_V": 0.284, "largest_force_left_eV_per_angstrom": 0.333, "dopants": {"B": {"effective_coordination_number": 3.17, "oxygen_bond_angstrom": 1.39, "share_of_its_oxygens_on_Si": 0.33, "share_of_its_oxygens_on_Hf": 0.5}, "Y": {"effective_coordination_number": 5.62, "oxygen_bond_angstrom": 2.288, "share_of_its_oxygens_on_Si": 0.14, "share_of_its_oxygens_on_Hf": 0.86}}, "Si_O_Si_bridges": 44, "oxygens_on_one_Si": 8, "O_O_bonds": 0}, "structure_from_the_learned_potentials": {"cell_angstrom": [10.5, 10.5, 29.0], "elements": "O Si O O O O Si O O O Si O O O Si O O Si O Si O Si O O O Si O Si Si O Si Si O O O O Si O O O O O Si O O O O O Si Si Si Si O O O O O O O O Si O O Si Si Si O O Si O Si O Hf O O O Hf Hf Hf O O O Hf Hf O O O Hf Hf O O Hf O O O O Hf O O Hf Hf Hf O O O O O O Hf O Hf O O O O O Hf O Hf Hf O Hf O Hf O O O O O O Hf O Hf O O O O O Hf Hf O O O O B O Y O O Y B O Y O O B O B O O O O O Y", "tags": "10101111011001011011101010001011110111000010000100101010010000010110110022222221112212211212111112211222112221112121212121212121221122121211121111111111111111111111", "positions_angstrom": [[4.655, 3.104, 12.619], [9.276, 6.598, 8.783], [8.422, 0.836, 10.907], [2.996, 5.014, 5.066], [8.914, 3.18, 9.903], [9.432, 7.55, 12.383], [10.085, 4.311, 13.152], [10.396, 9.592, 11.159], [1.563, 6.036, 6.797], [8.791, 6.192, 10.244], [9.922, 0.604, 11.475], [9.256, 2.443, 7.35], [2.486, 1.594, 8.79], [3.143, 4.422, 14.408], [8.118, 1.306, 7.239], [9.911, 0.796, 13.056], [4.352, 7.817, 11.046], [5.619, 5.34, 8.337], [4.28, 1.465, 10.561], [3.19, 0.518, 9.858], [8.719, 5.129, 12.695], [3.418, 9.474, 7.32], [3.223, 8.752, 13.282], [8.483, 7.932, 8.264], [5.82, 4.698, 14.397], [4.455, 5.193, 5.769], [5.246, 6.572, 5.406], [1.819, 4.564, 6.133], [5.356, 2.091, 11.555], [4.248, 5.209, 7.426], [1.872, 5.34, 14.974], [0.025, 3.134, 10.193], [9.632, 3.28, 14.317], [0.249, 3.913, 11.638], [0.328, 7.123, 8.729], [6.801, 6.778, 11.787], [0.293, 8.391, 12.153], [1.635, 7.698, 11.508], [0.644, 3.569, 8.637], [4.739, 2.2, 7.483], [10.146, 8.079, 6.355], [4.772, 8.794, 6.744], [8.407, 6.424, 11.789], [6.522, 4.073, 7.818], [7.016, 1.912, 6.205], [3.622, 9.763, 8.922], [6.17, 6.789, 7.864], [6.498, 2.795, 10.657], [5.922, 2.996, 6.727], [5.887, 7.631, 6.491], [7.781, 2.028, 10.031], [8.675, 8.676, 6.839], [0.738, 5.331, 13.802], [8.685, 10.321, 6.888], [0.408, 1.592, 10.591], [0.257, 4.085, 6.03], [2.465, 3.141, 6.654], [2.594, 6.775, 15.337], [2.119, 8.528, 7.173], [7.323, 1.287, 8.654], [10.026, 3.853, 7.484], [3.101, 0.407, 6.587], [5.366, 3.873, 5.467], [5.274, 6.472, 11.267], [0.922, 7.451, 7.236], [4.465, 4.464, 13.463], [4.432, 5.686, 12.412], [9.201, 5.213, 7.884], [3.028, 8.558, 11.64], [5.352, 5.526, 9.928], [3.167, 1.871, 7.335], [7.318, 8.254, 6.001], [9.694, 2.384, 22.405], [8.34, 9.388, 23.865], [3.089, 5.883, 23.875], [8.339, 5.883, 23.866], [9.707, 5.882, 22.398], [7.038, 4.131, 23.504], [9.707, 9.385, 22.396], [1.028, 1.15, 18.766], [3.982, 0.566, 18.257], [0.841, 8.925, 13.634], [1.792, 7.633, 23.505], [7.044, 7.634, 23.496], [9.455, 7.14, 17.856], [8.281, 0.648, 21.915], [5.89, 2.386, 23.933], [2.916, 7.714, 19.853], [8.498, 7.47, 19.686], [3.031, 4.126, 21.924], [9.333, 4.164, 17.943], [1.785, 0.636, 23.512], [4.247, 4.106, 18.452], [5.022, 0.715, 14.342], [6.935, 8.067, 18.388], [4.222, 5.928, 20.285], [9.056, 0.774, 14.852], [0.637, 2.384, 23.934], [5.56, 4.131, 22.12], [4.331, 0.802, 16.117], [8.225, 4.067, 19.741], [4.455, 5.884, 22.402], [0.311, 4.131, 22.122], [5.899, 5.889, 23.925], [6.583, 0.447, 18.675], [7.105, 5.897, 19.892], [3.043, 7.636, 21.92], [5.559, 0.638, 22.12], [4.443, 2.385, 22.411], [1.756, 9.24, 19.789], [2.536, 0.551, 19.744], [4.395, 9.295, 20.272], [5.9, 9.382, 23.926], [9.533, 2.558, 20.3], [5.57, 7.635, 22.108], [9.656, 5.8, 20.164], [7.038, 0.636, 23.504], [7.674, 5.709, 15.421], [4.454, 9.385, 22.404], [0.254, 5.536, 18.164], [3.081, 2.387, 23.893], [5.393, 9.402, 18.526], [8.282, 4.125, 21.916], [2.849, 4.272, 19.831], [0.648, 5.887, 23.929], [3.876, 2.354, 20.219], [3.088, 9.387, 23.876], [6.742, 4.045, 18.142], [0.311, 0.638, 22.121], [3.03, 0.647, 21.926], [4.336, 7.486, 15.971], [5.071, 9.364, 16.46], [1.786, 4.131, 23.511], [8.331, 2.386, 23.884], [4.055, 7.669, 18.146], [0.322, 7.634, 22.112], [8.844, 1.838, 16.669], [8.294, 7.636, 21.911], [5.484, 2.341, 18.751], [5.528, 5.682, 18.643], [9.227, 9.272, 20.208], [0.647, 9.381, 23.928], [1.798, 6.154, 19.366], [1.292, 3.788, 18.815], [6.167, 1.096, 13.745], [5.372, 6.048, 16.74], [0.431, 2.49, 17.172], [8.409, 9.502, 15.29], [5.936, 7.174, 14.68], [8.527, 0.783, 19.671], [1.694, 0.497, 15.618], [2.688, 10.078, 11.118], [7.898, 7.773, 16.268], [0.39, 0.556, 15.774], [1.147, 4.866, 16.376], [2.13, 9.148, 14.002], [5.56, 2.203, 16.694], [6.445, 5.887, 14.838], [7.22, 1.654, 14.425], [6.937, 2.511, 20.089], [2.436, 9.89, 15.161], [6.165, 0.97, 12.384], [2.451, 1.569, 16.027], [7.535, 3.437, 15.98]]}, "structure_after_r2SCAN": {"cell_angstrom": [10.5, 10.5, 29.0], "elements": "O Si O O O O Si O O O Si O O O Si O O Si O Si O Si O O O Si O Si Si O Si Si O O O O Si O O O O O Si O O O O O Si Si Si Si O O O O O O O O Si O O Si Si Si O O Si O Si O Hf O O O Hf Hf Hf O O O Hf Hf O O O Hf Hf O O Hf O O O O Hf O O Hf Hf Hf O O O O O O Hf O Hf O O O O O Hf O Hf Hf O Hf O Hf O O O O O O Hf O Hf O O O O O Hf Hf O O O O B O Y O O Y B O Y O O B O B O O O O O Y", "tags": "10101111011001011011101010001011110111000010000100101010010000010110110022222221112212211212111112211222112221112121212121212121221122121211121111111111111111111111", "positions_angstrom": [[4.63, 3.074, 12.547], [9.276, 6.598, 8.783], [8.422, 0.856, 10.902], [2.996, 5.014, 5.066], [8.922, 3.178, 9.876], [9.434, 7.475, 12.354], [10.076, 4.261, 13.072], [10.333, 9.543, 11.099], [1.563, 6.036, 6.797], [8.79, 6.163, 10.226], [9.937, 0.582, 11.392], [9.256, 2.443, 7.35], [2.486, 1.594, 8.79], [3.09, 4.406, 14.281], [8.118, 1.306, 7.239], [10.035, 0.86, 12.954], [4.377, 7.841, 11.036], [5.619, 5.34, 8.337], [4.285, 1.49, 10.469], [3.186, 0.518, 9.844], [8.691, 5.042, 12.634], [3.418, 9.474, 7.32], [3.201, 8.709, 13.275], [8.483, 7.932, 8.264], [5.773, 4.68, 14.292], [4.455, 5.193, 5.769], [5.246, 6.572, 5.406], [1.819, 4.564, 6.133], [5.353, 2.111, 11.459], [4.248, 5.209, 7.426], [1.839, 5.355, 14.795], [0.029, 3.088, 10.144], [9.653, 3.253, 14.288], [0.256, 3.82, 11.602], [0.328, 7.123, 8.729], [6.796, 6.746, 11.758], [0.271, 8.34, 12.07], [1.646, 7.698, 11.439], [0.644, 3.569, 8.637], [4.739, 2.2, 7.483], [10.146, 8.079, 6.355], [4.772, 8.794, 6.744], [8.383, 6.365, 11.764], [6.522, 4.073, 7.818], [7.016, 1.912, 6.205], [3.622, 9.763, 8.922], [6.17, 6.789, 7.864], [6.506, 2.85, 10.609], [5.922, 2.996, 6.727], [5.887, 7.631, 6.491], [7.781, 2.044, 10.019], [8.675, 8.676, 6.839], [0.694, 5.338, 13.64], [8.685, 10.321, 6.888], [0.407, 1.529, 10.462], [0.257, 4.085, 6.03], [2.465, 3.141, 6.654], [2.497, 6.818, 15.107], [2.119, 8.528, 7.173], [7.323, 1.287, 8.654], [10.026, 3.853, 7.484], [3.101, 0.407, 6.587], [5.366, 3.873, 5.467], [5.269, 6.471, 11.247], [0.922, 7.451, 7.236], [4.441, 4.444, 13.375], [4.376, 5.682, 12.343], [9.201, 5.213, 7.884], [3.038, 8.554, 11.608], [5.335, 5.522, 9.917], [3.167, 1.871, 7.335], [7.318, 8.254, 6.001], [9.574, 2.433, 22.01], [8.219, 9.437, 23.471], [2.968, 5.933, 23.481], [8.218, 5.932, 23.472], [9.586, 5.932, 22.004], [6.917, 4.18, 23.11], [9.586, 9.434, 22.002], [0.927, 1.221, 18.482], [3.874, 0.625, 17.899], [0.797, 8.896, 13.541], [1.672, 7.682, 23.111], [6.923, 7.683, 23.102], [9.437, 7.245, 17.52], [8.16, 0.697, 21.52], [5.769, 2.435, 23.539], [2.873, 7.746, 19.451], [8.39, 7.549, 19.298], [2.91, 4.175, 21.53], [9.191, 4.241, 17.573], [1.664, 0.685, 23.118], [4.106, 4.164, 18.047], [5.044, 0.617, 14.14], [6.906, 8.174, 17.942], [4.143, 5.956, 19.902], [9.007, 0.847, 14.669], [0.516, 2.433, 23.54], [5.439, 4.18, 21.726], [4.166, 0.904, 15.806], [8.08, 4.121, 19.37], [4.334, 5.933, 22.008], [0.19, 4.18, 21.728], [5.778, 5.938, 23.53], [6.473, 0.511, 18.33], [6.973, 5.989, 19.456], [2.923, 7.685, 21.526], [5.438, 0.687, 21.726], [4.322, 2.434, 22.017], [1.705, 9.251, 19.292], [2.442, 0.577, 19.382], [4.31, 9.331, 19.88], [5.78, 9.431, 23.532], [9.403, 2.625, 19.9], [5.449, 7.684, 21.714], [9.53, 5.86, 19.794], [6.917, 0.686, 23.109], [7.531, 5.746, 15.414], [4.334, 9.435, 22.01], [0.131, 5.599, 17.888], [2.96, 2.436, 23.499], [5.33, 9.463, 18.146], [8.161, 4.174, 21.522], [2.741, 4.318, 19.457], [0.527, 5.936, 23.535], [3.767, 2.409, 19.843], [2.968, 9.436, 23.482], [6.596, 4.085, 17.796], [0.19, 0.687, 21.727], [2.909, 0.697, 21.531], [4.256, 7.629, 15.551], [4.898, 9.46, 16.155], [1.665, 4.18, 23.117], [8.21, 2.435, 23.49], [4.092, 7.605, 17.77], [0.201, 7.684, 21.717], [8.711, 1.789, 16.584], [8.174, 7.685, 21.517], [5.362, 2.396, 18.405], [5.396, 5.74, 18.222], [9.12, 9.341, 19.818], [0.526, 9.43, 23.533], [1.727, 6.206, 19.002], [1.11, 3.844, 18.579], [6.167, 1.06, 13.555], [5.244, 6.001, 16.24], [0.299, 2.592, 16.904], [8.304, 9.585, 14.877], [5.895, 7.247, 14.453], [8.489, 0.849, 19.162], [1.549, 0.558, 15.433], [2.707, 10.093, 11.133], [7.951, 7.842, 15.909], [0.264, 0.515, 15.682], [1.098, 4.89, 16.172], [2.064, 9.142, 13.926], [5.434, 2.262, 16.35], [6.192, 5.909, 14.987], [7.193, 1.715, 14.189], [6.807, 2.571, 19.734], [2.339, 9.951, 15.03], [6.154, 0.927, 12.195], [2.271, 1.693, 15.687], [7.464, 3.483, 15.751]]}, "run_times": ["melt and quench of 2 cells with the learned potential PET-MAD, 64 runs (164 atoms): 2,114 to 5,485 s each on 4 vCPUs (AMD EPYC, Intel Xeon).", "r²SCAN relaxation, 128 runs (164 atoms): 118 to 1,173 s each on 16 vCPUs (AMD EPYC, Intel Xeon).", "HSE06 single point, 4 runs (164 atoms): 602 to 1,145 s each on 16 vCPUs (Intel Xeon)."]}